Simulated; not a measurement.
{"subject": "A step of wet etching: the Si–Sn bond of SiH₂(OH)–SnH₃, attacked in water by peracetic acid, as an oxidant, with 3 further water molecules", "context": "The cluster is a free molecule that stands for one site of SiGeSn, with no lattice to hold it. The etchant is met in mixtures of HF, H₂O₂ and acetic acid. Clusters and etchants are crossed systematically, so this needn't be a workable etch, and one step's rate isn't a film's etch rate.", "cluster_smiles": "O[SiH2:1][SnH3:2]", "etchant_smiles": "[OH:3][O:4]C(C)=O", "numbered_atoms": "1 is the centre, 2 leaves it, and 3 or an atom like it attacks, and parts from 4. Protons on N, O, S and halogens are free to move, so the names are of the starting forms.", "total_charge": 0, "method": {"search": "A learned potential (OrbMol-v2), with a correction for the solvent that we fitted to DFT, searched at random for the complexes, intermediates and saddles, with protons passing directly or by way of the other molecules. It kept only paths on which the named etchant breaks the named bond, though a water may bind the centre too, and which leave the cluster's other bonds whole. So an attack by another of the molecules, on another bond or on a capping group may be faster. Most of that search ran on a quicker network that we taught to copy the potential, which then refined the lowest. All structures are closed shells, so no path by way of radicals, or of the solid's own electrons and holes, was searched.", "structures_and_vibrations": "B3LYP-D4 in PySCF, in a C-PCM continuum of water with SMD's radii (but at least 2 Å for metals), then converged the lowest candidates, followed each saddle downhill to both its ends by relaxations in short steps, and gave the vibrations, by differences of its forces. Its basis is def2-SVP on H to F, and def2-TZVP on heavier atoms without the main groups' f functions, with diffuse functions on N, chalcogens and halogens. Every structure, vibration and energy here is from DFT or beyond. ", "energies": "Final energies are single points by PySCF, in the def2-TZVPD basis with density fitting, in SMD's continuum of water at 25 °C, with SMD18's radii for Br and I and at least 2 Å for each metal. Elements past Kr have def2's scalar-relativistic core potentials, and there is no other relativity, no spin–orbit coupling and no counterpoise correction. The second continuum is C-PCM, with 1.2 times the van der Waals radii (1.32 Å for H, and at least 2.4 Å for metals) and no surface tensions. The values in a vacuum are on the same structures. There most ions with two or more negative charges don't bind their last electrons, which only the basis holds in. CCSD(T) is a composite estimate of its basis limit in a vacuum, with ωB97M-V's solvation energy added: Hartree–Fock in quadruple zeta, MP2's correlation extrapolated from triple and quadruple zeta (both by PySCF), and Psi4's DLPNO-CCSD(T) less its local MP2 in triple zeta, with its normal cut-offs, but for a tight one on pairs and looser ones on triples. The bases are jun-cc-pV(n+d)Z for H, B to F and Al to Cl, cc-pwCVnZ for the d block, and aug-cc-pwCVnZ less its highest diffuse shell for the heavier p block, with core potentials from Cu on. The d block's outer cores and the heavier p block's d shells are correlated, and other cores are frozen. On 14 small reactions of ours, the local approximation was 0.014 eV (0.6% of their mean size) from canonical CCSD(T) on average, and at most 0.04 eV (3%), and bound every complex a little too weakly.", "charges_and_bond_orders": "Charges, Wiberg's bond orders (both in intrinsic atomic orbitals) and frontier levels are ωB97M-V's in SMD. Atoms are numbered by their lines in that point's own structure, and angles are in degrees.", "free_energies": "A free energy adds to each method's energy the zero-point and thermal terms of a rigid rotor and harmonic oscillator, with Grimme's free-rotor entropy for soft modes, at 1 mol/L. Each state is the lowest arrangement that was found for it, with no symmetry number or entropy of conformers, so values are for one bond. Changes of conformer and of hydrogen bonds, the moves of protons away from an intermediate's centre or within the reactants' and products' complexes, and a metal's uptake of water are all taken to be fast.", "barriers_and_rates": "The barrier is the largest rise in free energy along the path, from the separate reactants, their complex, or any intermediate that is reached before that rise's top. B3LYP-D4, with estimated thermal terms, judges which minima off the path are so reached. But where such a minimum seemed deep enough to raise the barrier, and its way in lay within about 30 kJ/mol of that top, ωB97M-V at 25 °C settles it for all methods. Every method's barrier is along the path that is lowest by ωB97M-V, which needn't be its own lowest. Rates are Eyring's, with no tunnelling or recrossing. The continuum is that of pure water at 25 °C at every temperature, which is a rough stand-in for a hot or concentrated bath, and its own entropy is counted in the energy. Bringing molecules together costs a gas's entropy here, so a barrier from the separate reactants probably grows too fast with temperature, by roughly 15 kJ/mol in 100 K, and these rates give no reliable activation energy."}, "known_errors": "These calculations missed their check against measurements, in every method. On 31 measured rates of molecules in water, ωB97M-V's barriers are 13 kJ/mol (17%) off on average, which is over a hundredfold in rate. It orders 49 of 53 clearly different pairs of molecules' rates rightly, but its differences are about as far off as the measured ones are large. Against 19 etch rates of Si, Ge and their compounds, each taken as one site's barrier, it's 27 kJ/mol (30%) off, and orders only 16 of 21 clear pairs rightly, so it doesn't predict selectivities. Its 22 activation energies are 30 kJ/mol (51%) too low on average. No molecule tested an oxidation, fluoride's attack on Si, or any bond of Si or Ge but Si–O, and nothing tested HfO₂, ZrO₂, a low-k film or any III–V compound but AlN. In our oxidations by peroxides, ωB97M-V is on average 14 kJ/mol (about 12% of the barrier) above CCSD(T) at 100 highest saddles whose O–O is over 1.7 Å, by up to 49, but on average level with it at 292 shorter ones. So a barrier with a long O–O is probably too high, and its choice between two mechanisms with unlike O–O lengths is unreliable. The products' complex is the lowest oxidised form that was found, which may lie further steps beyond the last saddle. In our own tests, three new searches in place of the one, with an earlier and less thorough way of following them up, moved 102 barriers by 4 kJ/mol (6%) on average, 13 of them by over 10, and by at most 26. Converging and vibrating the structures again in a triple-zeta basis on every atom moved 21 smaller cases' barriers by 1.2 kJ/mol (1.4%) on average, and by at most 4. The forces leave out the grid's response. Adding it, on a finer grid, moved 34 structures' free energies by 0.3 kJ/mol on average (0.4% of a typical barrier), and by at most 3.", "separate_reactants": {"about": "The zero of every level is the cluster alone at 1 mol/L, and the etchant together with its waters at 1 mol/L, each in the continuum.", "cluster": {"centre": "Si2", "centre's_charge": 0.81, "centre's_neighbours": [{"atoms": "Si2–Sn3", "group": "SnH₃, which leaves", "length_ang": 2.585, "bond_order": 0.94, "charge": 0.49}, {"atoms": "Si2–O1", "group": "OH", "length_ang": 1.669, "bond_order": 0.74, "charge": -0.91, "hydrogen_bonds_accepted": 0, "angle_from_the_leaving_atom": 112}, {"atoms": "Si2–H5", "group": "H", "length_ang": 1.483, "bond_order": 0.93, "charge": -0.15, "angle_from_the_leaving_atom": 111}, {"atoms": "Si2–H6", "group": "H", "length_ang": 1.489, "bond_order": 0.9, "charge": -0.18, "angle_from_the_leaving_atom": 110}], "highest_filled_eV": -9.332, "lowest_empty_eV": 0.867}, "etchant_with_its_waters": {"molecules": "C₂H₄O₃ + 3 H₂O", "highest_filled_eV": -11.032}}, "mechanism": "oxidation in several steps", "lowest_path_found": [{"point": "the reactants' complex", "molecules": "C₂H₄O₃ + SiSnH₆O + 3 H₂O", "free_energy_at_25_C_kJ_per_mol": {"ωB97M-V": 15.4, "PBE0-D3(BJ)": 13.1, "r²SCAN-D4": 13.2, "LC-ωPBE-D3(BJ)": 14.1, "ωB97M-V in C-PCM": 19.1}, "energy_without_thermal_terms_by_ωB97M-V_kJ_per_mol": -39.9, "centre": "Si2", "centre's_charge": 0.79, "centre's_neighbours": [{"atoms": "Si2–Sn3", "group": "SnH₃, which leaves", "length_ang": 2.587, "bond_order": 0.95, "charge": 0.47}, {"atoms": "Si2–O1", "group": "OH", "length_ang": 1.662, "bond_order": 0.76, "charge": -0.9, "hydrogen_bonds_accepted": 1, "angle_from_the_leaving_atom": 112}, {"atoms": "Si2–H13", "group": "H", "length_ang": 1.485, "bond_order": 0.92, "charge": -0.17, "angle_from_the_leaving_atom": 111}, {"atoms": "Si2–H14", "group": "H", "length_ang": 1.488, "bond_order": 0.91, "charge": -0.17, "angle_from_the_leaving_atom": 110}]}, {"point": "saddle 1", "what": "Between the two ends of its descents, Si2–O4 forms, H18 moves from O4 to O10 and H25 moves from O10 to O9.", "unstable_mode_per_cm": "477i", "that_mode_mostly_changes": ["O10–H25", "O9–H25"], "free_energy_at_25_C_kJ_per_mol": {"ωB97M-V": 63.3, "PBE0-D3(BJ)": 56.4, "r²SCAN-D4": 47.1, "LC-ωPBE-D3(BJ)": 65.8, "ωB97M-V in C-PCM": 77.4}, "energy_without_thermal_terms_by_ωB97M-V_kJ_per_mol": 10.7, "centre": "Si2", "centre's_charge": 0.87, "centre's_neighbours": [{"atoms": "Si2–Sn3", "group": "SnH₃, which leaves", "length_ang": 2.623, "bond_order": 0.87, "charge": 0.4}, {"atoms": "Si2–O1", "group": "OH", "length_ang": 1.75, "bond_order": 0.58, "charge": -0.96, "hydrogen_bonds_accepted": 0, "angle_from_the_leaving_atom": 96}, {"atoms": "Si2–O4", "group": "O(O)", "length_ang": 1.97, "bond_order": 0.37, "charge": -0.51, "hydrogen_bonds_accepted": 1, "angle_from_the_leaving_atom": 80}, {"atoms": "Si2–H13", "group": "H", "length_ang": 1.49, "bond_order": 0.89, "charge": -0.2, "angle_from_the_leaving_atom": 118}, {"atoms": "Si2–H14", "group": "H", "length_ang": 1.485, "bond_order": 0.9, "charge": -0.19, "angle_from_the_leaving_atom": 122}], "other_changing_bonds": [{"atoms": "O9–H25", "length_ang": 1.181, "bond_order": 0.45}, {"atoms": "O10–H25", "length_ang": 1.238, "bond_order": 0.39}]}, {"point": "intermediate 1", "what": "an adduct", "molecules": "SiSnC₂H₉O₄⁻ + H₃O⁺ + 2 H₂O", "free_energy_at_25_C_kJ_per_mol": {"ωB97M-V": 60.6, "PBE0-D3(BJ)": 55.6, "r²SCAN-D4": 43.6, "LC-ωPBE-D3(BJ)": 63.8, "ωB97M-V in C-PCM": 67.1}, "energy_without_thermal_terms_by_ωB97M-V_kJ_per_mol": 5.4, "centre": "Si2", "centre's_charge": 0.86, "centre's_neighbours": [{"atoms": "Si2–Sn3", "group": "SnH₃, which leaves", "length_ang": 2.622, "bond_order": 0.86, "charge": 0.38}, {"atoms": "Si2–O1", "group": "OH", "length_ang": 1.8, "bond_order": 0.51, "charge": -0.9, "hydrogen_bonds_accepted": 1, "angle_from_the_leaving_atom": 92}, {"atoms": "Si2–O4", "group": "O(O)", "length_ang": 1.869, "bond_order": 0.46, "charge": -0.55, "hydrogen_bonds_accepted": 0, "angle_from_the_leaving_atom": 80}, {"atoms": "Si2–H13", "group": "H", "length_ang": 1.49, "bond_order": 0.9, "charge": -0.2, "angle_from_the_leaving_atom": 118}, {"atoms": "Si2–H14", "group": "H", "length_ang": 1.486, "bond_order": 0.89, "charge": -0.2, "angle_from_the_leaving_atom": 125}]}, {"point": "saddle 2", "what": "Between the two ends of its descents, Sn3–O4 forms, Si2–Sn3 breaks, O4–O5 breaks and H24 moves from O11 to O10.", "unstable_mode_per_cm": "337i", "that_mode_mostly_changes": ["O10–H24", "O11–H24"], "free_energy_at_25_C_kJ_per_mol": {"ωB97M-V": 72.7, "PBE0-D3(BJ)": 63.5, "r²SCAN-D4": 48.6, "LC-ωPBE-D3(BJ)": 77.6, "ωB97M-V in C-PCM": 85.1}, "energy_without_thermal_terms_by_ωB97M-V_kJ_per_mol": 19.6, "centre": "Si2", "centre's_charge": 0.9, "centre's_neighbours": [{"atoms": "Si2–Sn3", "group": "SnH₃, which leaves", "length_ang": 2.642, "bond_order": 0.83, "charge": 0.39}, {"atoms": "Si2–O1", "group": "OH", "length_ang": 1.708, "bond_order": 0.67, "charge": -0.87, "hydrogen_bonds_accepted": 1, "angle_from_the_leaving_atom": 128}, {"atoms": "Si2–O4", "group": "O(O)", "length_ang": 1.904, "bond_order": 0.4, "charge": -0.51, "hydrogen_bonds_accepted": 1, "angle_from_the_leaving_atom": 79}, {"atoms": "Si2–H13", "group": "H", "length_ang": 1.49, "bond_order": 0.88, "charge": -0.2, "angle_from_the_leaving_atom": 115}, {"atoms": "Si2–H14", "group": "H", "length_ang": 1.524, "bond_order": 0.79, "charge": -0.26, "angle_from_the_leaving_atom": 90}], "other_changing_bonds": [{"atoms": "Sn3–O4", "length_ang": 2.957, "bond_order": 0.06}, {"atoms": "O4–O5", "length_ang": 1.484, "bond_order": 0.9}, {"atoms": "O10–H24", "length_ang": 1.266, "bond_order": 0.37}, {"atoms": "O11–H24", "length_ang": 1.158, "bond_order": 0.47}], "other_imaginary_modes_counted_as_real_per_cm": ["60i"]}, {"point": "the products' complex", "molecules": "SiSnH₆O₂ + C₂H₄O₂ + 3 H₂O", "free_energy_at_25_C_kJ_per_mol": {"ωB97M-V": -448.1, "PBE0-D3(BJ)": -431.3, "r²SCAN-D4": -438.8, "LC-ωPBE-D3(BJ)": -446.3, "ωB97M-V in C-PCM": -436.4}, "energy_without_thermal_terms_by_ωB97M-V_kJ_per_mol": -510.1, "centre": "Si2", "centre's_charge": 1.36, "centre's_neighbours": [{"atoms": "Si2–Sn3", "group": "SnH₃(O), which leaves", "length_ang": 3.392, "bond_order": 0, "charge": 1.04}, {"atoms": "Si2–O1", "group": "OH", "length_ang": 1.655, "bond_order": 0.75, "charge": -0.91, "hydrogen_bonds_accepted": 1}, {"atoms": "Si2–O4", "group": "O(Sn)", "length_ang": 1.631, "bond_order": 0.8, "charge": -1.02, "hydrogen_bonds_accepted": 1}, {"atoms": "Si2–H13", "group": "H", "length_ang": 1.479, "bond_order": 0.88, "charge": -0.19}, {"atoms": "Si2–H14", "group": "H", "length_ang": 1.485, "bond_order": 0.86, "charge": -0.21}]}], "barrier": {"at_25_C_kJ_per_mol": {"ωB97M-V": 72.7, "PBE0-D3(BJ)": 63.5, "r²SCAN-D4": 48.6, "LC-ωPBE-D3(BJ)": 77.6, "ωB97M-V in C-PCM": 85.1}, "range_over_the_methods_kJ_per_mol": 36.5, "that_range_as_percent_of_ωB97M-V's_barrier": 50, "by_ωB97M-V_it_runs": "from the separate reactants to saddle 2", "its_parts_by_ωB97M-V_kJ_per_mol": {"energy_in_a_vacuum": 57.2, "the_continuum": -37.5, "zero_point_energy": -1.6, "thermal_enthalpy": -2.4, "minus_T_times_entropy": 57.0}, "the_same_rise_by_the_structures'_B3LYP-D4_kJ_per_mol": 67.9}, "rates": [{"celsius": 25, "barrier_by_ωB97M-V_kJ_per_mol": 72.7, "log10_of_the_rate_per_second_with_1_mol_per_L_of_etchant": {"ωB97M-V": 0.1, "PBE0-D3(BJ)": 1.7, "r²SCAN-D4": 4.3, "LC-ωPBE-D3(BJ)": -0.8, "ωB97M-V in C-PCM": -2.1}, "log10_of_the_dilute_rate_constant_from_the_separate_reactants_by_ωB97M-V_L_per_mol_s": 0.1}, {"celsius": 80, "barrier_by_ωB97M-V_kJ_per_mol": 83.8, "log10_of_the_rate_per_second_with_1_mol_per_L_of_etchant": {"ωB97M-V": 0.5, "PBE0-D3(BJ)": 1.8, "r²SCAN-D4": 4.0, "LC-ωPBE-D3(BJ)": -0.3, "ωB97M-V in C-PCM": -1.4}}], "another_path": {"mechanism": "oxidation in several steps", "points": ["the reactants' complex", "saddle 1", "intermediate 1", {"point": "saddle 3", "what": "Between the two ends of its descents, Si2–Sn3 breaks.", "unstable_mode_per_cm": "29i", "that_mode_mostly_changes": ["Si2–Sn3"], "free_energy_at_25_C_kJ_per_mol": {"ωB97M-V": 71.7, "PBE0-D3(BJ)": 73.2, "r²SCAN-D4": 60.8, "LC-ωPBE-D3(BJ)": 92.3, "ωB97M-V in C-PCM": 78.5}, "energy_without_thermal_terms_by_ωB97M-V_kJ_per_mol": 27.6, "centre": "Si2", "centre's_charge": 1.37, "centre's_neighbours": [{"atoms": "Si2–Sn3", "group": "SnH₃, which leaves", "length_ang": 3.879, "bond_order": 0.07, "charge": -0.22}, {"atoms": "Si2–O1", "group": "OH", "length_ang": 1.64, "bond_order": 0.76, "charge": -0.92, "hydrogen_bonds_accepted": 0, "angle_from_the_leaving_atom": 68}, {"atoms": "Si2–O4", "group": "O(O)", "length_ang": 1.71, "bond_order": 0.64, "charge": -0.5, "hydrogen_bonds_accepted": 1, "angle_from_the_leaving_atom": 173}, {"atoms": "Si2–H13", "group": "H", "length_ang": 1.473, "bond_order": 0.88, "charge": -0.19, "angle_from_the_leaving_atom": 77}, {"atoms": "Si2–H14", "group": "H", "length_ang": 1.473, "bond_order": 0.88, "charge": -0.18, "angle_from_the_leaving_atom": 83}], "other_imaginary_modes_counted_as_real_per_cm": ["6i"]}, {"point": "intermediate 2", "what": "an intermediate with the bond broken and a new group on the centre", "molecules": "SiC₂H₆O₄ + SnH₃⁻ + H₃O⁺ + 2 H₂O", "free_energy_at_25_C_kJ_per_mol": {"ωB97M-V": 55.5, "PBE0-D3(BJ)": 52.1, "r²SCAN-D4": 36.4, "LC-ωPBE-D3(BJ)": 78.8, "ωB97M-V in C-PCM": 67.3}, "energy_without_thermal_terms_by_ωB97M-V_kJ_per_mol": -1.8, "centre": "Si2", "centre's_charge": 1.37, "centre's_neighbours": [{"atoms": "Si2–Sn3", "group": "SnH₃, which leaves", "length_ang": 4.581, "bond_order": 0, "charge": -0.07}, {"atoms": "Si2–O1", "group": "OH", "length_ang": 1.63, "bond_order": 0.81, "charge": -0.9, "hydrogen_bonds_accepted": 0, "angle_from_the_leaving_atom": 55}, {"atoms": "Si2–O4", "group": "O(O)", "length_ang": 1.703, "bond_order": 0.64, "charge": -0.53, "hydrogen_bonds_accepted": 0, "angle_from_the_leaving_atom": 99}, {"atoms": "Si2–H13", "group": "H", "length_ang": 1.472, "bond_order": 0.9, "charge": -0.17, "angle_from_the_leaving_atom": 151}, {"atoms": "Si2–H14", "group": "H", "length_ang": 1.474, "bond_order": 0.88, "charge": -0.18, "angle_from_the_leaving_atom": 65}]}, {"point": "saddle 4", "what": "Between the two ends of its descents, Sn3–O4 forms, O4–O5 breaks, H22 moves from O9 to O11 and H26 moves from O11 to O8.", "unstable_mode_per_cm": "277i", "that_mode_mostly_changes": ["O4–O5", "Sn3–O4"], "free_energy_at_25_C_kJ_per_mol": {"ωB97M-V": 79.1, "PBE0-D3(BJ)": 70.8, "r²SCAN-D4": 47.2, "LC-ωPBE-D3(BJ)": 106.1, "ωB97M-V in C-PCM": 89.8}, "energy_without_thermal_terms_by_ωB97M-V_kJ_per_mol": 26.0, "centre": "Si2", "centre's_charge": 1.3, "centre's_neighbours": [{"atoms": "Si2–Sn3", "group": "SnH₃, which leaves", "length_ang": 3.461, "bond_order": 0.15, "charge": -0.08}, {"atoms": "Si2–O1", "group": "OH", "length_ang": 1.647, "bond_order": 0.78, "charge": -0.9, "hydrogen_bonds_accepted": 0, "angle_from_the_leaving_atom": 82}, {"atoms": "Si2–O4", "group": "O(O)", "length_ang": 1.725, "bond_order": 0.62, "charge": -0.52, "hydrogen_bonds_accepted": 1, "angle_from_the_leaving_atom": 64}, {"atoms": "Si2–H13", "group": "H", "length_ang": 1.475, "bond_order": 0.87, "charge": -0.18, "angle_from_the_leaving_atom": 168}, {"atoms": "Si2–H14", "group": "H", "length_ang": 1.472, "bond_order": 0.87, "charge": -0.19, "angle_from_the_leaving_atom": 76}], "other_changing_bonds": [{"atoms": "Sn3–O4", "length_ang": 3.108, "bond_order": 0.07}, {"atoms": "O4–O5", "length_ang": 1.53, "bond_order": 0.89}, {"atoms": "O9–H22", "length_ang": 1.067, "bond_order": 0.58}, {"atoms": "O11–H22", "length_ang": 1.424, "bond_order": 0.25}]}, "the products' complex"], "barrier_at_25_C_kJ_per_mol": {"ωB97M-V": 79.1, "PBE0-D3(BJ)": 73.2, "r²SCAN-D4": 60.8, "LC-ωPBE-D3(BJ)": 106.1, "ωB97M-V in C-PCM": 89.8}}, "net_reaction": {"about": "That bond's reaction with the neutral reagent, between separate molecules in the continuum with no explicit water, each at 1 mol/L but for water, which is pure. The path's own products may differ from these, as by taking up water. Against eight measured equilibria, ωB97M-V's net reactions are 28 kJ/mol (109%) too favourable for the four in which HF replaces a borate's OH, and 6 (47%) off on average for the rest.", "smiles": "CC(=O)OO + O[SiH2][SnH3] >> CC(=O)O + O[SiH2][O][SnH3]", "free_energy_at_25_C_kJ_per_mol": {"ωB97M-V": -461.5, "PBE0-D3(BJ)": -436.7, "r²SCAN-D4": -444.3, "LC-ωPBE-D3(BJ)": -456.9, "CCSD(T)": -471.2, "ωB97M-V in C-PCM": -452.4}, "energy_without_thermal_terms_by_ωB97M-V_kJ_per_mol": -468.3}, "starts_in_the_search": 6695, "doubts": ["Some of these results are doubtful; see the notes after them."], "series": ["MH₂(OH)–M′H₃, in which what changes is the elements M and M′", "SiH₂(OH)–SnH₃ with each etchant"], "structures_ang": {"the separate cluster": ["O 0.509 0.593 -2.043", "Si 0.985 0.416 -0.453", "Sn -0.856 -0.653 1.013", "H -0.307 1.084 -2.225", "H 2.187 -0.449 -0.518", "H 1.383 1.733 0.118", "H -0.373 -0.714 2.661", "H -2.317 0.249 0.933", "H -1.211 -2.258 0.513"], "the reactants' complex": ["O 1.867 0.784 -0.681", "Si 2.121 -0.428 0.427", "Sn 1.140 -2.692 -0.353", "O -1.973 2.064 0.551", "O -1.711 1.282 1.718", "C -1.508 -0.028 1.450", "C -1.376 -0.813 2.718", "O -1.464 -0.482 0.324", "O 0.384 2.970 -0.068", "O -1.692 0.529 -2.262", "O 0.886 0.221 -3.060", "H 1.546 0.546 -1.604", "H 1.499 0.003 1.704", "H 3.583 -0.570 0.671", "H 2.397 -3.776 -0.815", "H 0.102 -2.526 -1.709", "H 0.254 -3.465 0.899", "H -1.965 1.458 -2.306", "H -1.101 -0.174 3.566", "H -2.352 -1.282 2.924", "H -0.633 -1.607 2.568", "H 0.969 2.195 -0.268", "H 0.815 3.437 0.664", "H -1.660 0.320 -1.302", "H -1.051 2.434 0.330", "H 0.999 -0.722 -3.253", "H -0.076 0.321 -2.833"], "saddle 1": ["O 3.770 0.213 1.646", "Si 2.175 -0.191 1.050", "Sn 2.397 1.128 -1.206", "O 0.364 -0.435 0.313", "O -0.446 -1.222 1.228", "C -1.477 -0.546 1.747", "C -2.250 -1.391 2.717", "O -1.751 0.609 1.464", "O -1.934 0.376 -2.628", "O -0.393 -1.369 -1.978", "O -1.437 2.128 -0.804", "H 4.506 -0.080 1.088", "H 2.326 -1.673 1.017", "H 1.509 0.395 2.240", "H 3.994 1.760 -1.415", "H 1.372 2.520 -1.328", "H 2.077 0.240 -2.655", "H -0.041 -1.046 -1.078", "H -3.301 -1.420 2.394", "H -1.849 -2.409 2.791", "H -2.211 -0.902 3.703", "H -1.786 1.106 -1.923", "H -2.853 0.072 -2.536", "H 0.370 -1.338 -2.581", "H -1.199 -0.501 -2.339", "H -1.427 1.588 0.021", "H -0.509 2.388 -0.945"], "intermediate 1": ["O -0.880 -1.276 2.327", "Si -0.348 -1.404 0.611", "Sn 2.183 -1.295 1.284", "O 0.432 -1.371 -1.086", "O -0.598 -1.443 -2.130", "C -0.765 -0.299 -2.796", "C -1.802 -0.433 -3.873", "O -0.143 0.727 -2.564", "O 1.288 1.724 -0.464", "O -0.265 2.569 1.347", "O -0.291 1.068 3.298", "H -0.593 -2.001 2.903", "H -0.962 -2.740 0.373", "H -1.193 -0.230 0.268", "H 2.516 0.035 2.339", "H 2.632 -2.685 2.221", "H 3.391 -1.198 0.052", "H 1.729 2.474 -0.892", "H -2.259 -1.429 -3.887", "H -1.320 -0.230 -4.842", "H -2.573 0.335 -3.710", "H 0.357 2.208 0.592", "H 0.804 1.255 -1.188", "H -0.268 1.891 2.204", "H -1.169 2.607 0.989", "H -0.517 0.132 2.977", "H 0.614 1.010 3.645"], "saddle 2": ["O 1.520 -0.434 1.171", "Si 1.665 -0.113 -0.500", "Sn 0.435 -1.309 -2.509", "O -0.005 0.800 -0.484", "O -0.067 1.883 0.529", "C -0.209 3.103 -0.019", "C -0.224 4.164 1.046", "O -0.300 3.305 -1.213", "O 0.752 -2.971 1.788", "O -1.474 -2.888 0.408", "O -2.095 -0.550 0.239", "H 0.853 0.094 1.638", "H 2.379 1.149 -0.846", "H 2.826 -1.095 -0.611", "H -1.025 -0.695 -3.204", "H 0.060 -2.964 -2.138", "H 1.546 -1.428 -3.835", "H -2.787 -0.443 -0.436", "H -1.057 4.853 0.846", "H -0.311 3.740 2.054", "H 0.717 4.732 0.970", "H 1.105 -2.057 1.635", "H 0.630 -3.045 2.747", "H -1.801 -1.669 0.303", "H -1.212 -3.198 -0.477", "H -0.636 -2.950 0.971", "H -1.285 -0.015 -0.074"], "the products' complex": ["O 2.230 0.391 0.116", "Si 2.089 -0.453 -1.300", "Sn -1.085 -1.646 -1.198", "O 0.545 -0.558 -1.815", "O 1.194 -0.883 2.239", "C -0.002 -0.902 2.544", "C -0.616 -2.003 3.357", "O -0.850 0.037 2.192", "O -1.577 2.747 -1.146", "O 0.107 2.042 0.882", "O -0.433 1.506 -3.298", "H 1.894 -0.056 0.938", "H 2.860 0.320 -2.298", "H 2.651 -1.812 -1.104", "H -2.198 -0.438 -0.763", "H -0.481 -2.592 0.081", "H -1.484 -2.514 -2.608", "H -0.015 0.751 -2.812", "H -1.475 -2.424 2.813", "H 0.120 -2.787 3.567", "H -0.998 -1.585 4.302", "H -1.587 3.705 -1.291", "H -1.175 2.365 -1.967", "H -0.500 2.307 0.143", "H -0.427 0.806 1.657", "H 0.908 1.675 0.453", "H 0.305 2.002 -3.682"], "saddle 3": ["O -2.778 0.125 0.392", "Si -1.597 0.071 1.529", "Sn -5.130 0.438 3.088", "O -0.143 -0.133 0.652", "O 0.095 1.029 -0.168", "C 1.420 1.237 -0.358", "C 1.637 2.392 -1.282", "O 2.273 0.542 0.150", "O 2.530 -2.212 -2.442", "O 0.416 -2.307 -1.073", "O 4.171 -0.555 -1.516", "H -3.668 0.247 0.796", "H -1.483 1.316 2.308", "H -1.562 -1.163 2.334", "H -4.659 -0.033 4.757", "H -6.745 -0.332 3.250", "H -5.750 2.033 3.635", "H 1.661 -2.222 -1.856", "H 2.370 3.071 -0.823", "H 2.071 1.995 -2.214", "H 0.706 2.925 -1.507", "H 3.227 -1.520 -2.061", "H 2.929 -3.100 -2.404", "H 0.255 -1.558 -0.460", "H -0.359 -2.333 -1.657", "H 3.646 -0.024 -0.876", "H 4.468 0.072 -2.195"], "intermediate 2": ["O 1.580 1.542 1.672", "Si 1.911 -0.038 1.452", "Sn 2.247 3.210 -1.761", "O 0.592 -0.901 0.809", "O -0.519 -0.856 1.726", "C -1.492 -1.721 1.364", "C -2.630 -1.660 2.335", "O -1.423 -2.430 0.383", "O 0.117 -2.224 -1.909", "O -0.058 0.246 -2.445", "O -1.263 1.571 -0.617", "H 1.405 2.112 0.882", "H 2.245 -0.585 2.777", "H 2.889 -0.318 0.384", "H 0.863 3.538 -2.867", "H 1.054 2.995 -0.381", "H 2.120 1.421 -2.129", "H -0.613 0.702 -1.705", "H -2.785 -2.670 2.743", "H -2.443 -0.949 3.148", "H -3.536 -1.370 1.781", "H 0.049 -0.767 -2.218", "H 1.040 -2.489 -1.776", "H 0.845 0.690 -2.379", "H -0.313 -2.319 -1.027", "H -1.355 1.069 0.209", "H -0.526 2.200 -0.450"], "saddle 4": ["O 2.884 0.500 2.073", "Si 2.237 -0.839 1.364", "Sn 2.359 1.191 -1.437", "O 0.737 -0.549 0.563", "O -0.368 -1.269 1.339", "C -1.260 -0.408 1.849", "C -2.377 -1.151 2.523", "O -1.171 0.802 1.762", "O -2.145 0.046 -1.983", "O -0.124 -1.452 -1.964", "O -1.312 2.031 -0.733", "H 3.172 1.196 1.458", "H 1.877 -1.686 2.516", "H 3.138 -1.562 0.452", "H 3.653 2.115 -2.255", "H 1.119 2.463 -1.720", "H 1.903 0.272 -2.909", "H 0.238 -1.254 -1.071", "H -2.554 -0.690 3.506", "H -3.282 -1.018 1.910", "H -2.162 -2.221 2.633", "H -1.810 0.923 -1.476", "H -2.389 0.290 -2.893", "H 0.530 -1.045 -2.564", "H -1.320 -0.605 -2.027", "H -1.154 1.683 0.172", "H -0.418 2.239 -1.087"]}, "notes_on_the_results": {"doubts": ["For saddle 3: the surface is so flat that the vibrations don't confirm it as a saddle."]}, "run_times": ["search by a learned potential (OrbMol-v2) plus a model of solvation (27 atoms): 749 s on 32 vCPUs (AMD EPYC).", "convergence of saddles, with the descents to their ends, by B3LYP-D4 in C-PCM water, in PySCF, 5 runs (27 atoms): 646 to 1,951 s each on 8 vCPUs (AMD EPYC).", "relaxation of the lowest candidates by B3LYP-D4 in C-PCM water, in PySCF, 4 runs (27 atoms): 430 to 495 s each on 8 vCPUs (AMD EPYC).", "vibrations by B3LYP-D4 in C-PCM water, in PySCF, 10 runs (18 to 27 atoms): 214 to 1,647 s each on 16 vCPUs (AMD EPYC, Intel Xeon).", "def2-TZVPD single points in PySCF, in four functionals in SMD water, and in ωB97M-V also in C-PCM and a vacuum, 16 runs (8 to 27 atoms): 44 to 1,291 s each on 4 vCPUs (AMD EPYC, Intel Xeon).", "search by a learned potential (OrbMol-v2) plus a model of solvation, 4 runs (8 to 10 atoms): 22 to 279 s each on 4 vCPUs (AMD EPYC, Intel Xeon).", "relaxation of the lowest candidates by B3LYP-D4 in C-PCM water, in PySCF, 5 runs (8 to 18 atoms): 30 to 246 s each on 4 vCPUs (AMD EPYC).", "vibrations by B3LYP-D4 in C-PCM water, in PySCF, 4 runs (8 to 10 atoms): 50 to 137 s each on 4 vCPUs (AMD EPYC).", "search by a learned potential (OrbMol-v2) plus a model of solvation (18 atoms): 634 s on 16 vCPUs (AMD EPYC)."]}